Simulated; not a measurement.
{"formula": "Fe3ZnSb12", "space_group": "R-3", "property": "orbital make-up of the electronic states", "method": {"name": "r²SCAN, with Löwdin's projections of the states", "program": "our DFT code", "known_error": "In our tests on 61 crystals, our DFT code and VASP agreed within 0.05 eV on a centre and 1 point on a share nine times in ten, but another choice of orbitals often changes a share by 10 to 60% of itself, and typically moves a centre by 0.1 eV, or by 0.3 for an early metal's d and 0.7 for a metal's p."}, "notes": ["Our DFT code projects the states on free atoms' orbitals, made orthogonal by Löwdin's method, and our own script averages over energy, so counts and shares are approximate.", "A shell's centre is the mean energy of the middle 80% of its filled states, over all its element's atoms, and its marks are the means around their 10% and 90% points. Its count includes its share of the bonds, so a formally empty shell has one too.", "In our tests against measurement (in arXiv:1505.05245 and arXiv:2007.11150), r²SCAN put the d states of Zn and Cd 1.6 to 3.2 eV too high.", "Energies are from the Fermi level, and states are counted down to −12 eV, or −17 for Zn 3d, Sb 5s and Sb 5p. A shell may have gaps between its marks, so its centre is a mean and needn't be a level. Weight in a distant band can pull a mark far out, and the centre too.", "Densities of states are of both spins, and are converged to about 5%, except beside narrow peaks and in dips. Those at the Fermi level are averaged over about 0.1 eV, so beside a steep edge they take in its tail.", "The rest of the states lies in shells that aren't named, such as most elements' outer s, or in no orbital, as between the atoms. Most metals' empty p shells aren't projected on, so their neighbours' counts and shares take in part of that weight.", "These states are calculated without spin–orbit coupling, which would split Sb 5p.", "The remaining notes are on the crystal's structure and ground state.", "r²SCAN puts the magnetic metals Cr, Fe and Co too low in energy beside many of their compounds, so one that has been made can seem unstable, most of all where that element is among its competing phases.", "r²SCAN can give a metal moments that are too large, or that the real one lacks, and can choose the wrong order."], "structure": {"cell": {"a": 13.139, "c": 8.063}, "sites": [["Fe", "9d", 0.5, 0, 0.5], ["Zn", "3b", 0, 0, 0.5], ["Sb", "18f", 0.0084, 0.1829, 0.3236], ["Sb", "18f", 0.0596, 0.7837, 0.1166]], "relaxed_in": "r²SCAN", "starting_structure": "a calculated one, made by putting other elements into a structure from the Materials Project or the Crystallography Open Database and relaxing it with the learned potential PET-OMat"}, "values": {"filled_shells": {"Fe 3d": {"electrons_per_atom": 7.0, "centre_eV": -2.11, "lower_mark_eV": -3.8, "upper_mark_eV": -0.6}, "Zn 3d": {"electrons_per_atom": 9.9, "centre_eV": -7.69, "lower_mark_eV": -8.1, "upper_mark_eV": -7.5}, "Sb 5s": {"electrons_per_atom": 1.7, "centre_eV": -9.43, "lower_mark_eV": -11.7, "upper_mark_eV": -4.9}, "Sb 5p": {"electrons_per_atom": 3.3, "centre_eV": -3.17, "lower_mark_eV": -7.3, "upper_mark_eV": -1.0}}, "states_at_the_fermi_level_per_eV_per_atom": 0.36, "mean_states_per_eV_per_atom_in_ranges_from_the_fermi_level": {"−1.5 to 0 eV": 0.59, "−0.3 to 0 eV": 0.33, "0 to 0.3 eV": 0.43, "0 to 1.5 eV": 0.49}, "shares_at_the_fermi_level_percent": {"Sb 5p": 53, "Fe 3d": 36, "Sb 5s": 6, "Zn 3d": 1, "the rest": 5}, "states_at_the_fermi_level_per_eV_per_atom_of_its_element": {"Fe 3d": 0.7, "Zn 3d": 0.04, "Sb 5s": 0.028, "Sb 5p": 0.26}}, "ground_state": {"method": "r²SCAN", "program": "our DFT code", "energy_above_hull_meV_per_atom": 85, "magnetic_order": "antiferromagnetic"}, "notes_on_the_results": {"notes": ["Within 1.5 eV of the Fermi level the density of states, per eV and atom and averaged over about 0.1 eV, is highest (0.92) at the lower end of that range. Within 1.5 eV of the Fermi level it is lowest (0.33) at −0.20 eV."]}, "run_times": {"this_property": ["Our DFT code, r²SCAN single point with density of states (32 atoms, 4×4×4 k-mesh, 7×7×7 k-mesh for the density of states, spin-polarised): 9.7 min on 16 vCPUs (AMD EPYC)."]}}